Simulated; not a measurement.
{"formula": "NaCe2Ag3S6", "space_group": "C2/m", "property": "effective masses", "method": {"name": "r²SCAN without spin–orbit coupling or phonons, as the bare bands' conductivity masses, averaged over each edge's carriers at 300 K", "program": "The DFT code and BoltzTraP2 26.3.1"}, "notes": ["A carrier's mass is the harmonic mean over directions.", "The distance to the next band is the least at one k-point, among the states within 0.1 eV of the edge.", "A density-of-states mass gives the effective density of states at 300 K, and can lie under the conductivity mass where a band isn't parabolic.", "Values are capped at 50 mₑ. A heavier mass is only rough, and the interpolation's noise can make it far too light.", "Coordinates of k are in the reciprocal axes of the conventional cell.", "The remaining notes are on the crystal's structure and ground state.", "r²SCAN leaves the 4f electron of trivalent Ce at the Fermi level, which can make an insulator a metal. A partly filled 4f shell has several states in r²SCAN, and a calculation can end in one that is up to 0.1 eV per atom above the lowest.", "r²SCAN puts Cu's and Ag's filled d levels too high, so such a compound's gap is typically 0.6 to 1.1 eV too narrow, and can close."], "caution": "Some of these results are doubtful; see the notes after them.", "structure": {"cell": {"a": 16.037, "b": 4.146, "c": 7.96, "beta": 98.66}, "sites": [["Na", "2a", 0, 0, 0], ["Ag", "2c", 0, 0, 0.5], ["Ag", "4i", 0.3375, 0, 0.147], ["Ce", "4i", 0.342, 0, 0.6745], ["S", "4i", 0.1677, 0, 0.5591], ["S", "4i", 0.176, 0, 0.1054], ["S", "4i", 0.4941, 0, 0.2542]], "relaxed_in": "r²SCAN", "starting_structure": "a calculated one from the Alexandria database"}, "values": {"electron_mass_mₑ": 43, "electron_masses_by_direction_mₑ": {"along b": 18, "at 6° from c": "over 50", "at 6° from the normal to the bc plane": "over 50"}, "electron_density_of_states_mass_mₑ": 32, "effective_density_of_conduction_states_at_300_K_per_cm3": 4.6e+21, "conduction_bottom_at": "Γ", "distance_to_the_next_conduction_band_eV": 0.0, "hole_mass_mₑ": 1.8, "hole_masses_by_direction_mₑ": {"along c": 1.3, "along b": 2.3, "normal to the bc plane": 2.4}, "hole_density_of_states_mass_mₑ": 5.0, "effective_density_of_valence_states_at_300_K_per_cm3": 2.8e+20, "valence_top_at": "near k = (0.54, 0.04, 0.45)", "distance_to_the_next_valence_band_eV": 0.01}, "ground_state": {"method": "r²SCAN", "program": "dft", "energy_above_hull_meV_per_atom": 48, "magnetic_order": "none"}, "notes_on_the_results": {"notes": ["Electrons, whose edge lies at Γ: 18.3 mₑ along b, 89 at 6° from c and 210 at 6° from the normal to the bc plane, with a harmonic mean of 42.6. Their density-of-states mass, with all bands and valleys, is 32.2 mₑ. At the edge's own wavevector, the next band lies 0.06 eV higher. Among the states within 0.1 eV of the edge, that vertical distance falls to zero.", "HSE06 puts the conduction bottom near k = (0, 0.49, 0), so the electrons' masses may differ from these.", "With spin–orbit coupling the conduction bottom is at a point near k = (0.17, 0.5, 0), so the electrons' masses may differ from these.", "The gap of these bands, 0.71 eV, is well under HSE06's with spin–orbit coupling, 1.33, so their edges may be other states than the real ones, or have other shapes.", "The conduction band may be cerium's 4f, which r²SCAN misplaces.", "The remaining notes are on the crystal's structure and ground state.", "Its Ce comes out tetravalent, with no moment, which is doubtful in a compound without N, O, F or Cl: in our tests Ce was trivalent in all 30 such compounds that had a gap and a measured structure, though most of their formulas ask for that. So the real crystal, if it exists, may have moments on Ce, and then a narrower gap or none, whatever the method's usual error."], "on_the_method": {"known_error": "We have no test on bands as narrow as its electrons', whose masses depend strongly on the functional, and whose real carriers often hop as small polarons."}}, "run_times": {"this_property": ["r²SCAN single point with band energies, 5 runs (12 atoms, 96 k-points): from 10 s (bands at 60 k-points) to 32 s (bands at 320 k-points) on 16 vCPUs (Intel Xeon), summing to 2.0 min.", "r²SCAN single point with band energies, 2 runs (12 atoms, 96 k-points): 17 s (bands at 1 k-point) and 24 s (bands at 18 k-points) on 4 vCPUs (Intel Xeon).", "BoltzTraP2, band interpolation and Boltzmann transport (12 atoms, 17 bands, 574 irreducible k-points): 33 s on 4 vCPUs (AMD EPYC).", "Together these used 37 vCPU-minutes."]}}